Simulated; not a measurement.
{"formula": "Co8Rh2Pt", "space_group": "C2/m", "property": "band gap", "method": {"name": "HSE06, without phonons or spin–orbit coupling", "program": "dft", "known_error": "In our tests HSE06 closed several narrow gaps, of up to 0.3 eV, and an optical one of 0.75 eV. A zero can also be false where the real crystal has a lower symmetry."}, "notes": ["The remaining notes are on the crystal's structure and ground state.", "r²SCAN puts the magnetic metals Cr, Fe and Co too low in energy beside many of their compounds, so one that has been made can seem unstable, most of all where that element is among its competing phases.", "The magnetic orders were compared without spin–orbit coupling, which is strong on Rh, and can change which is lowest.", "r²SCAN can give a metal moments that are too large, or that the real one lacks, and can choose the wrong order."], "structure": {"cell": {"a": 13.078, "b": 3.637, "c": 5.792, "beta": 106.04}, "sites": [["Co", "4i", 0.0875, 0, 0.4586], ["Co", "4i", 0.1818, 0, 0.9093], ["Co", "4i", 0.3614, 0, 0.8203], ["Co", "4i", 0.4566, 0, 0.282], ["Rh", "4i", 0.2749, 0, 0.3568], ["Pt", "2a", 0, 0, 0]], "relaxed_in": "r²SCAN", "starting_structure": "a calculated one from the Alexandria database"}, "values": {"band_gap_eV": 0.0}, "ground_state": {"method": "r²SCAN", "program": "dft", "energy_above_hull_meV_per_atom": 41, "band_gap_eV": 0.0, "band_gap_with_spin_orbit_eV": 0.0, "magnetic_order": "ferromagnetic"}, "notes_on_the_results": {"notes": ["Neither spin has a gap at the Fermi level in HSE06."]}, "run_times": {"this_property": ["HSE06 single point with band energies (11 atoms, 135 k-points, bands at 15 k-points, spin-polarised): 3.0 min on 16 vCPUs (AMD EPYC).", "HSE06 single point (11 atoms, 135 k-points, spin-polarised): 92 s on 16 vCPUs (AMD EPYC).", "Together these used 73 vCPU-minutes."]}}